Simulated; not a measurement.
{"property": "core-level binding energies and their shifts (XPS)", "surface": "bare RuAl(110)", "species": "TiI4 (titanium tetraiodide), after a reaction on the surface. It is split into I3Ti (bonded to the surface's Al and Ru) and I (bonded to the surface's Al and Ru). Within the adsorbate 1 I–Ti bond opened.", "structure_from": "r²SCAN+rVV10 in our DFT code relaxed it, after a search with a learned potential. That search was for the whole adsorbate and met this product on the way, so other products may lie lower, and the barrier to it wasn't calculated. In that functional it lies at -5.71 eV from the clean slab and the free adsorbate.", "series": ["Core levels of the products of the adsorption of compounds of Ti on bare RuAl(110), changing the ligands", "Core levels of the products of the adsorption of the compounds MI4 on bare RuAl(110), changing the central atom M", "Core levels of the products of the adsorption of TiI4 on bare silicides and aluminides, changing the compound"], "slab": "The slab was cut from the bulk crystal, with 4 atomic layers. The lowest 2 are held at the bulk's places. Here its cell has 32 Ru, 32 Al, Ti and 4 I in all, on 1.00 nm², which makes 1.00 of the added species per nm².", "definition": "A binding energy is the energy that takes one electron out of that atom's core shell, with the other electrons relaxed and the nuclei held, as in the main line of an X-ray photoelectron spectrum (XPS). It counts from the Fermi level. For a shift from a gas, the clean face's work function is added. A shift is this line less the other, so that a positive one is a higher binding energy. Its initial-state part is the change in the depth of the shell's Kohn–Sham level without a hole, and its final-state part is the rest, which is negative where the hole is better screened. Satellites, multiplets and vibrations are left out.", "method": "Plane-wave PAW DFT in VASP 6.6.1, in r²SCAN, RPBE and PBEsol, all on that one structure, with a cutoff of 450 eV, real-space projectors, Gaussian smearing of 0.15 eV, a Γ-centred 3×3 mesh, and the Coulomb kernel cut off across the vacuum. The PAW files are Ru, Al_GW, Ti_sv and I. Each energy is the difference of two self-consistent total energies, with and without the hole (ΔSCF). The hole is spherical and has no spin, and the rest of the core is frozen. The runs have no spin. The electron goes to the Fermi level. Our own classical correction, for a charge and its mirror image with the calculated dipole, takes out the repulsion of the hole's periodic images. Charges are Bader's, from critic2, and count the hole's own. They're only a rough guide to a shift, since a hole makes its atom's basin swell, and the border between two atoms of one element moves easily. So a species' gain of Bader electrons overstates what the hole draws from the slab, most of all where its atom is bonded to the surface. A bond here is a distance within about 0.4 Å of the sum of two covalent radii.", "scale": "The calculation gives only differences, so each functional is made to match one measured line of each element, which no shift depends on: Ti 2p3/2 at 453.8 eV from the Fermi level in titanium (as given by the X-Ray Data Booklet); I 3d5/2 at 627.56 eV in HI gas (as given by Beach, 1985); Ru 3d5/2 at 280 eV from the Fermi level in ruthenium (as given by the X-Ray Data Booklet); Al 2p3/2 at 72.7 eV from the Fermi level in aluminium (as given by Preobrajenski et al., 2021).", "known_errors": "Our lab check was on faces of metals, clean and with atoms or small molecules. r²SCAN missed 19 measured shifts of the substrate's own top atoms by 0.07 eV on average, or 20% of their mean size (RPBE by 0.06 eV and PBEsol by 0.06 eV), and by 0.1 at most, and had the right sign in 15 of the 15 of 0.2 eV or more. It missed 34 binding energies by 0.20 eV on average, or 0.05% (RPBE by 0.26 eV and PBEsol by 0.27 eV), and by 0.7 at most. In a change of those from one species or surface to another it missed by 0.29 eV, or 23% of the changes' mean size. That met our own marks. It had no case like this one, with such a species on this sort of substrate, so these values' errors may be larger. A transition metal's own line in a compound is less sure: r²SCAN missed 6 measured shifts of Ti, Cr, Fe and Co between gases by 0.45 eV on average, or 18% (HSE06 by 0.30 eV). The scale of Ti, Ru and Al is set in a metallic crystal, and carries over to other materials less well. On such scales r²SCAN's binding energies of gases were off from measurements by -0.1 to +0.1 eV for Sn, -1.2 to -0.3 eV for Ti, -1.1 to -0.3 eV for Cr, +0.3 to +0.4 eV for Fe and +0.2 to +0.9 eV for Co (at most 0.3%), and no other element was tested. A distance between such a line and another element's has that error too, and shifts between like compounds should be surer. On the molecules by which we chose the PAW files, r²SCAN's shifts differed on average from those of all-electron PySCF, whose whole core relaxes, by 0.09 eV for Ti (3%; 3 molecules; 0.10 eV in the final-state part alone), 0.05 eV for I (1%; 3 molecules; 0.32 eV in the final-state part alone), 0.34 eV for Ru (5%; 3 molecules; 0.07 eV in the final-state part alone) and 0.15 eV for Al (6%; 6 molecules; 0.09 eV in the final-state part alone). In tests on Al, Cu or Ru, a line moved by 0.02 eV on average and 0.07 at most with the holes twice as far apart, at the same coverage (6 holes, in PBEsol); by 0.01 eV on average and 0.02 at most with a finer k-mesh (6 holes, in PBEsol); by 0.04 eV on average and 0.14 at most with a cutoff of 600 eV and exact projectors (6 holes, in r²SCAN). At the top of a tall species the holes' distance moved one by 0.11 eV. No thicker slab of a metal was tested. No shift of a surface species from a free molecule was checked against measurements, and such a one also has the error of the face's vacuum level. The lines are for this coverage, and include the field of the species in the other cells. In three PBEsol tests outside metals, a quarter of the coverage moved a line by 0.14 to 0.37 eV, or 14 to 27% of the species' change to the vacuum level. A line also depends on its structure: bonds 0.02 Å shorter moved one molecule's Hf 4f by 0.22 eV.", "substrate": {"about": "Its own lines are of a hole in a supercell of 128 atoms of the bulk crystal, at the slab's calculated lattice. The scales' crystals have lattices of their own, so even a pure metal's line can differ a little from the one that sets its scale.", "binding_energy_eV": {"Ru 3d5/2": {"r²SCAN": 278.67, "RPBE": 278.71, "PBEsol": 278.68}, "Al 2p3/2": {"r²SCAN": 71.62, "RPBE": 71.71, "PBEsol": 71.67}}, "clean_face's_work_function_eV": {"r²SCAN": 4.75, "RPBE": 4.58, "PBEsol": 4.8}, "work_function_with_the_species_in_r²SCAN_eV": 4.34}, "lines": [{"line": "Ti 2p3/2", "atom": "Ti1", "which_is": "Ti in I3Ti, bonded to 3 I, and to 2 Ru and 2 Al of the surface", "atoms_like_it_with_itself": 1, "bond_lengths_ang": {"I": [2.91, 2.91, 3.18], "surface Ru": [2.37, 2.37], "surface Al": [2.81, 2.96]}, "height_over_the_clean_face's_outermost_heavy_atom_ang": 1.9, "doubt": "So cases with and without spin compare poorly.", "binding_energy_eV": {"RPBE": 454.5, "PBEsol": 454.49}, "shifts": [{"from": "free TiI4's Ti bonded to 4 I", "eV": {"RPBE": -3.69, "PBEsol": -3.53}, "initial-state_part_in_r²SCAN_eV": -1.29, "final-state_part_in_r²SCAN_eV": -2.57}], "in_r²SCAN": {"bader_charge_without_and_with_the_hole_e": [1.32, 0.94], "species'_gain_of_bader_electrons_with_the_hole": 1.26, "correction_for_the_hole's_images_already_included_eV": 0.0}}, {"line": "I 3d5/2", "atom": "I2", "which_is": "I, bonded to 2 Ru and Al of the surface", "atoms_like_it_with_itself": 1, "bond_lengths_ang": {"surface Ru": [2.8, 2.8], "surface Al": [2.82]}, "height_over_the_clean_face's_outermost_heavy_atom_ang": 2.3, "binding_energy_eV": {"r²SCAN": 619.62, "RPBE": 619.7, "PBEsol": 619.71}, "shifts": [{"from": "free TiI4's I bonded to Ti", "eV": {"r²SCAN": -1.78, "RPBE": -1.8, "PBEsol": -1.66}, "initial-state_part_in_r²SCAN_eV": 0.56, "final-state_part_in_r²SCAN_eV": -2.34}], "in_r²SCAN": {"bader_charge_without_and_with_the_hole_e": [-0.44, -0.06], "species'_gain_of_bader_electrons_with_the_hole": 0.73, "correction_for_the_hole's_images_already_included_eV": 0.0}}, {"line": "I 3d5/2", "atom": "I3", "which_is": "I in I3Ti, bonded to Ti, and to Al and 2 Ru of the surface", "atoms_like_it_with_itself": 1, "bond_lengths_ang": {"Ti": [3.18], "surface Al": [2.8], "surface Ru": [2.88, 2.88]}, "height_over_the_clean_face's_outermost_heavy_atom_ang": 2.4, "binding_energy_eV": {"r²SCAN": 619.84, "RPBE": 619.9, "PBEsol": 619.92}, "shifts": [{"from": "free TiI4's I bonded to Ti", "eV": {"r²SCAN": -1.56, "RPBE": -1.59, "PBEsol": -1.45}, "initial-state_part_in_r²SCAN_eV": 0.74, "final-state_part_in_r²SCAN_eV": -2.3}], "in_r²SCAN": {"bader_charge_without_and_with_the_hole_e": [-0.48, -0.09], "species'_gain_of_bader_electrons_with_the_hole": 0.73, "correction_for_the_hole's_images_already_included_eV": 0.0}}, {"line": "I 3d5/2", "atom": "I4", "which_is": "I in I3Ti, bonded to Ti, and to 2 Ru of the surface", "atoms_like_it_with_itself": 2, "bond_lengths_ang": {"Ti": [2.91], "surface Ru": [2.81, 2.92]}, "height_over_the_clean_face's_outermost_heavy_atom_ang": 2.6, "binding_energy_eV": {"r²SCAN": 619.75, "RPBE": 619.82, "PBEsol": 619.83}, "shifts": [{"from": "free TiI4's I bonded to Ti", "eV": {"r²SCAN": -1.65, "RPBE": -1.67, "PBEsol": -1.54}, "initial-state_part_in_r²SCAN_eV": 0.55, "final-state_part_in_r²SCAN_eV": -2.2}], "in_r²SCAN": {"bader_charge_without_and_with_the_hole_e": [-0.42, -0.03], "species'_gain_of_bader_electrons_with_the_hole": 0.76, "correction_for_the_hole's_images_already_included_eV": -0.01}}, {"line": "Ru 3d5/2", "atom": "Ru5", "which_is": "surface Ru bonded to 6 Al and 4 Ru, and to Ti and I of the species", "atoms_like_it_with_itself": 2, "bond_lengths_ang": {"Al": [2.57, 2.57, 2.65, 2.67, 2.67, 2.67], "Ru": [2.78, 3.03, 3.04, 3.05], "species Ti": [2.37], "species I": [2.81]}, "height_over_the_clean_face's_outermost_heavy_atom_ang": 0.1, "binding_energy_eV": {"r²SCAN": 279.13, "RPBE": 279.16, "PBEsol": 279.13}, "shifts": [{"from": "the substrate's own line", "eV": {"r²SCAN": 0.46, "RPBE": 0.45, "PBEsol": 0.45}, "initial-state_part_in_r²SCAN_eV": 0.41, "final-state_part_in_r²SCAN_eV": 0.05}], "in_r²SCAN": {"bader_charge_without_and_with_the_hole_e": [-1.7, -1.55], "correction_for_the_hole's_images_already_included_eV": 0.0}}, {"line": "Al 2p3/2", "atom": "Al6", "which_is": "surface Al bonded to 6 Ru and 4 Al, and to I and Ti of the species", "atoms_like_it_with_itself": 2, "bond_lengths_ang": {"Ru": [2.47, 2.47, 2.57, 2.58, 2.59, 2.59], "Al": [2.85, 2.91, 2.97, 2.97], "species I": [2.8], "species Ti": [2.81]}, "height_over_the_clean_face's_outermost_heavy_atom_ang": -0.1, "binding_energy_eV": {"r²SCAN": 72.0, "RPBE": 72.08, "PBEsol": 72.06}, "shifts": [{"from": "the substrate's own line", "eV": {"r²SCAN": 0.38, "RPBE": 0.37, "PBEsol": 0.39}, "initial-state_part_in_r²SCAN_eV": 0.49, "final-state_part_in_r²SCAN_eV": -0.11}], "in_r²SCAN": {"bader_charge_without_and_with_the_hole_e": [1.95, 0.42], "range_of_the_like_atoms'_initial-state_shifts_from_this_one_eV": [0.0, 0.11], "correction_for_the_hole's_images_already_included_eV": 0.0}}, {"line": "Ru 3d5/2", "atom": "Ru7", "which_is": "surface Ru bonded to 6 Al and 4 Ru, and to I of the species", "atoms_like_it_with_itself": 6, "bond_lengths_ang": {"Al": [2.51, 2.55, 2.56, 2.59, 2.62, 2.64], "Ru": [2.79, 2.97, 3.05, 3.17], "species I": [2.88]}, "height_over_the_clean_face's_outermost_heavy_atom_ang": 0.0, "binding_energy_eV": {"r²SCAN": 278.54, "RPBE": 278.59, "PBEsol": 278.58}, "shifts": [{"from": "the substrate's own line", "eV": {"r²SCAN": -0.12, "RPBE": -0.12, "PBEsol": -0.1}, "initial-state_part_in_r²SCAN_eV": 0.0, "final-state_part_in_r²SCAN_eV": -0.12}], "in_r²SCAN": {"bader_charge_without_and_with_the_hole_e": [-1.68, -1.54], "range_of_the_like_atoms'_initial-state_shifts_from_this_one_eV": [-0.07, 0.01], "correction_for_the_hole's_images_already_included_eV": 0.0}}], "agreement_of_the_functionals": {"shifts_whose_sign_they_agree_on": 7, "shifts_whose_sign_they_disagree_on": 0, "their_mean_span": "0.11 eV, or 8% of the shifts' mean size"}, "clean_face's_top_atoms'_binding_energies_in_r²SCAN_eV": ["Ru bonded to 6 Al and 4 Ru, 0.0 Å deep: 278.53", "Al bonded to 6 Ru and 4 Al, 0.0 Å deep: 71.71", "Al bonded to 8 Ru and 6 Al, 2.1 Å deep: 71.68", "Ru bonded to 8 Al and 6 Ru, 2.1 Å deep: 278.81"], "structure": {"about": "In Å, with z along the outward normal. The atoms with lines are numbered, and the rest of the species and the slab's nearest atoms follow.", "cell_ang": [[11.907, 0.0, 0.0], [-5.954, 8.42, 0.0], [0.0, 0.0, 19.0]], "atoms": ["Ti1 0.00 0.00 0.00", "I2 0.00 3.64 0.44", "I3 0.00 -3.15 0.47", "I4 2.83 0.15 0.67", "Ru5 -1.52 0.13 -1.81", "Al6 0.01 -1.92 -2.05", "Ru7 -1.38 -4.10 -1.87", "I -2.83 0.18 0.67", "Ru 1.52 0.15 -1.81", "Ru 1.50 -1.95 -4.02", "Ru -1.49 -1.95 -4.02", "Al -2.98 -6.04 -1.94", "Al 0.01 -4.08 -4.00", "Al -2.96 -2.09 -1.95", "Al 0.00 2.20 -1.99", "Ru 1.40 -4.10 -1.86", "Al 0.02 -6.31 -1.90", "Al -2.97 -4.06 -3.97", "Al -3.00 0.15 -4.03", "Al 0.00 0.15 -4.01", "Al -2.97 2.37 -1.94", "Ru -4.30 0.13 -1.85", "Ru -1.41 4.39 -1.86", "Ru 1.41 4.39 -1.86", "Ru 4.31 0.15 -1.85", "Ru -1.48 -6.17 -4.00", "Al -2.98 6.34 -1.95", "Ru -1.48 2.25 -4.00"]}, "run_times": ["the ground state of a slab in VASP, in PBEsol and then RPBE and then r²SCAN (69 atoms): 1,246 s on 16 vCPUs (AMD EPYC).", "a core hole of a slab in VASP, in PBEsol and then RPBE and then r²SCAN, 7 runs (69 atoms): 730 to 1,647 s each on 16 vCPUs (AMD EPYC, Intel Xeon)."]}